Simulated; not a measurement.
{"formula": "Rb2BaPu3O12", "space_group": "R-3m", "property": "magnetic ground state among collinear orders", "method": {"name": "r²SCAN", "program": "dft", "known_error": "On compounds of Ce, Yb and the actinides in our tests, it told rightly whether a magnet has a net moment or is an antiferromagnet in 29 of 41, and gave moments to 30 of 43 that have no magnetic order."}, "notes": ["The moments are spins alone, and a site's is that within a sphere whose radius is about 0.4 of its atom's shortest bond.", "A label such as O1 counts that element's sites, in the structure's order.", "The values with spin–orbit coupling rest on a further run, with no atom moved and the spins started along c. All the others leave it out. A small change in an actinide's spin doesn't show that the coupling matters little.", "A partly filled 5f shell has several states in r²SCAN, and a calculation can end in one that is up to 0.1 eV per atom above the lowest, with another gap and another ranking of the magnetic orders.", "The moments on plutonium are the spins alone, without the orbital moment, which opposes the spin and is usually as large or larger. The real moments on plutonium, and their order, may be quite different, or they may vanish.", "r²SCAN puts the filled 5f levels of plutonium too high and the empty ones too low, so the real gap may be much wider than r²SCAN's, as it was by 1.5 to 2 eV in our tests of three dioxides.", "With spin–orbit coupling a gap in r²SCAN is usually too narrow, so it needn't be nearer the real one than the gap without."], "caution": "Some of these results are doubtful; see the notes after them.", "values": {"magnetic_order": "antiferromagnetic", "kind_of_order_is_decided_in_this_method": false, "net_moment_μB_per_formula_unit": 0.0, "site_moments_μB": {"Pu": [1.68, -1.68, 1.03, -1.03], "O1": [0.07, -0.07, 0.03, -0.03, 0.0], "O2": [0.09, -0.09, 0.04, -0.04]}, "with_spin_orbit": {"sizes_of_spin_moments_μB": {"Pu": {"from": 0.97, "to": 1.56}}}, "without_it_on_the_same_k_points": {"sizes_of_spin_moments_μB": {"Pu": {"from": 1.03, "to": 1.68}}}, "list_of_orders_from_another_structure_or_filling": [{"order": "spins opposed in none of the Pu–Pu pairs at 3.99 Å, all at 6.19 Å and none at 6.91 Å", "energy_meV_per_magnetic_atom": -0.1}, {"order": "parallel spins", "energy_meV_per_magnetic_atom": 0}, {"order": "spins opposed in 2/3 of the Pu–Pu pairs at 3.99 Å, 1/3 at 6.19 Å and 2/3 at 6.91 Å", "energy_meV_per_magnetic_atom": 5.2}, {"order": "spins opposed in 2/3 of the Pu–Pu pairs at 3.99 Å, 2/3 at 6.19 Å and 2/3 at 6.91 Å", "energy_meV_per_magnetic_atom": 5.3}, {"order": "the ground state's order (spins opposed in 2/3 of the Pu–Pu pairs at 3.99 Å, 1/3 at 6.19 Å and 1/3 at 6.91 Å)", "energy_meV_per_magnetic_atom": 22}]}, "structure": {"cell": {"a": 8.005, "c": 17.246}, "sites": [["Rb", "6c", 0, 0, 0.3933], ["Ba", "3a", 0, 0, 0], ["Pu", "9d", 0.5, 0, 0.5], ["O", "18h", 0.1252, 0.8748, 0.1401], ["O", "18h", 0.1391, 0.8609, 0.7305]], "relaxed_in": "r²SCAN", "starting_structure": "a calculated one from the Alexandria database"}, "ground_state": {"method": "r²SCAN", "program": "dft", "energy_above_hull_meV_per_atom": 33}, "notes_on_the_results": {"notes": ["The lowest orders lie so close that the rougher and the final runs rank them differently, so the kind of order isn't decided.", "By their coarse meshes of k-points, the list's energies can be several meV off.", "The runs in the list of orders had another structure, spin state or filling of the orbitals than the ground state, so their energies don't measure the coupling of its spins.", "Spins are opposed in 2/3 of the Pu–Pu pairs at 4.00 Å. The spins form (110) layers 2.0 Å apart, two up and two down.", "This is the lowest state found from seven collinear starts. The list's distances and energies, per Pu, are from rougher runs with fewer k-points, on the structure to which parallel spins first relaxed. With the two compared states relaxed and with the full k-points, this state lies 1.6 meV per Pu below parallel spins. The order that is lowest in the list has no final run to set against this one, so the pattern of the opposed spins is in doubt. The list leaves out further states, from +22 up.", "Parallel spins gain 52 meV per Pu by a distortion that changes the crystal's symmetry, to which an opposed order led, and the comparison allows for that. Much of that gain may come from another filling of the f orbitals, and not from the atoms' moves.", "In its magnetic order, a distortion strains the crystal by up to 1.9% and shifts atoms by up to 0.10 Å, which is averaged out in the structure that is given. Before that averaging, 2/3 of Pu has 6 O (2 at 1.82, 2 at 2.06 and 2 at 2.13 Å) and 1/3 has 6 O (2 at 1.80 and 4 at 2.21 Å).", "The ground state's band edges weren't searched for again with spin–orbit coupling, so its gap with that may be too wide."]}}